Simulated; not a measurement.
{"formula": "NbPtGa", "space_group": "F-43m", "property": "Pockels effect", "method": {"name": "r²SCAN perturbation theory for χ⁽²⁾, the Raman tensors, the Born charges and the vibrations at Γ, in a clamped cell at 0 K and at low optical frequency", "program": "The DFT code, with our own scripts for combining those by Veithen, Gonze and Ghosez's formula", "known_error": "In our tests on three crystals whose gaps in r²SCAN are under 1.5 eV, CdSe's r was 0.9 times the measured one, GaAs's 1.4 times, and CuCl's had the wrong sign."}, "notes": ["r is in Voigt's notation, with x, y and z along a, b and c. Symmetry gives the entries that aren't listed, and all change sign in the inverted crystal.", "Each largest value is over all polarisations of the light and directions of the field. The field's sense, which isn't given, is the one that makes r positive, and its parts' signs follow that.", "A field E changes the refractive index n by −n³rE/2.", "A direction in square brackets is a lattice vector's.", "The values leave out spin–orbit coupling.", "The remaining notes are on the crystal's structure and ground state.", "In an intermetallic compound, boride, carbide or silicide of a transition metal, the gap in r²SCAN can be too wide as well as too narrow.", "With spin–orbit coupling a gap in r²SCAN is usually too narrow, so it needn't be nearer the real one than the gap without."], "structure": {"cell": {"a": 6.027}, "sites": [["Nb", "4a", 0, 0, 0], ["Pt", "4c", 0.25, 0.25, 0.25], ["Ga", "4b", 0.5, 0.5, 0.5]], "relaxed_in": "r²SCAN", "starting_structure": "a calculated one from the Alexandria database"}, "values": {"largest_r_pm_per_V": 3.48, "largest_n3r_pm_per_V": 382, "largest_n3r_over_the_permittivity_along_the_field_pm_per_V": 13.1, "of_the_largest_r": {"light_polarised": "along [111]", "field": "along [111]", "electrons_part_pm_per_V": 2.78, "ions_part_pm_per_V": 0.69, "clamped_permittivity_along_the_field": 29.2, "vibrations_that_give_most": [{"frequency_cm-1": 213, "part_pm_per_V": 0.83, "kinetic_energy": "65% on Nb and 35% on Pt"}, {"frequency_cm-1": 189, "part_pm_per_V": -0.14, "kinetic_energy": "80% on Ga and 11% on Pt"}]}, "r_pm_per_V": {"r41": -3.01}, "electrons_parts_pm_per_V": {"r41": -2.41}, "ions_parts_pm_per_V": {"r41": -0.6}, "refractive_index": 4.787}, "ground_state": {"method": "r²SCAN", "program": "dft", "energy_above_hull_meV_per_atom": 0, "magnetic_order": "none"}, "notes_on_the_results": {"notes": ["The electrons' response keeps r²SCAN's own gap, which is about 0.7 eV on its k-mesh, though a mesh can miss the band edges. The cell is clamped, as above its acoustic resonances, so the part that a piezoelectric strain adds is left out.", "The product n³r is largest for about the same light and field as r.", "The ratio of n³r to the clamped permittivity along the field is largest for about the same light and field as r."]}, "run_times": {"this_property": ["r²SCAN DFPT Raman tensors and χ⁽²⁾ with their ground state (3 atoms, 6×6×6 k-mesh, 10×10×10 k-mesh for the density and further k-points of its own for the field's response): 46 s on 16 vCPUs (AMD EPYC).", "r²SCAN DFPT Γ-point phonons, permittivity and Born charges with their ground state (3 atoms, 9×9×9 k-mesh, 11×11×11 k-mesh for the density and further k-points of its own for the field's response): 37 s on 4 vCPUs (AMD EPYC).", "Together these used 15 vCPU-minutes."]}}